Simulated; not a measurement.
{"material": "Cu₇In₃ with Pd on 8 of 28 Cu sites", "family": "alloyed compounds of solder joints and wire bonds", "design": {"compound": "Cu7In3", "pad_additive": "Pd", "pad_percent": 30, "solder_additive": "none", "solder_percent": 30}, "formula": "Cu5Pd2In3", "started_from": "a measured structure of the plain compound (Koster et al., Acta Crystallographica B 36, 3094, 1980; Crystallography Open Database 2106156)", "space_group_of_that_start": "P-1", "method": "r²SCAN, at 0 K, with the cell and atoms relaxed and without spin–orbit coupling", "check_against_measurements": {"summary": "For plain compounds the change of volume passed its check against diffraction, where differences between two missed by 1.6 percentage points (root mean square, 106 crystals), or 2.1 for those of Fe and Co (19). So did an additive's effect on it in alloys without Fe or Co, missing by 0.8 in 10 series. The heat was compared with calorimetry on 52 crystals, and on 11 additions, whose effects it missed by 3.7 kJ for each mole of atoms, against a bar of 2.5, and the energy above rivals is unchecked.", "properties": {"change of volume": {"bar": "missed, with an error in an additive's effect of 1.01 percentage points in alloys with Fe or Co, the only ones that missed, against a bar of 1 and 1.7 for predicting no change", "least_change_taken_as_resolved": "2.2 percentage points"}, "heat of reaction": {"bar": "missed, with an error in a change of 11 kJ for each mole of atoms, against a bar of 8 and 27 for predicting no change", "least_change_taken_as_resolved": "11.1 kJ/mol of atoms"}}}, "warnings": "The compound is in the lowest of the ordered structures that were tried, which isn't always the one that is known, and it may form only when hot or under pressure. Most measured compounds of Cu, Ni, Fe and Co give out more heat than is calculated, so a positive heat needn't mean that one doesn't form. The rivals are the elements and a list of binary compounds, calculated in the same way, with no solid solutions or ternary compounds. Phonons aren't tested.", "volume_change_on_forming_from_the_solid_elements_percent": -8.91, "heat_of_formation_kJ_per_mole_of_atoms": -20.19, "energy_above_its_rivals_kJ_per_mole_of_atoms": 6.88, "rivals_lowest_mixture_by_shares_of_the_atoms": {"Cu": 0.5, "Pd2In3": 0.5}, "largest_move_of_an_atom_on_relaxing_angstrom": 0.18, "largest_strain_of_the_cells_shape_percent": 1.9, "passes_the_test_of_stability": false, "test_of_stability": "On relaxing, no atom moves by over 0.6 Å and the cell's shape strains by at most 12%. The crystal also lies at most 5 kJ for each mole of atoms above its rivals, or, if the compound without additives already lies above its own rivals, at most 5 kJ more than that.", "volume_cubic_angstrom_per_atom": 15.108, "density_g_per_cm3": 9.617, "structure_before_relaxing": {"cell_angstrom": [[6.786, 0.0, 0.0], [0.0354, 9.2101, 0.0], [1.2668, 2.9345, 9.6482]], "symbols": ["Cu", "Cu", "Cu", "Cu", "Cu", "Cu", "Cu", "Cu", "Cu", "Cu", "Pd", "Pd", "Cu", "Cu", "Cu", "Cu", "Pd", "Pd", "Pd", "Pd", "Cu", "Cu", "Cu", "Cu", "Cu", "Cu", "Pd", "Pd", "In", "In", "In", "In", "In", "In", "In", "In", "In", "In", "In", "In"], "fractional_positions": [[0.0, 0.0, 0.0], [0.0, 0.0, 0.5], [0.033, 0.981, 0.251], [0.967, 0.019, 0.749], [0.069, 0.765, 0.915], [0.931, 0.235, 0.085], [0.144, 0.24, 0.287], [0.856, 0.76, 0.713], [0.153, 0.572, 0.772], [0.847, 0.428, 0.228], [0.157, 0.541, 0.304], [0.843, 0.459, 0.696], [0.227, 0.45, 0.563], [0.773, 0.55, 0.437], [0.245, 0.857, 0.664], [0.755, 0.143, 0.336], [0.273, 0.15, 0.582], [0.727, 0.85, 0.418], [0.304, 0.145, 0.061], [0.696, 0.855, 0.939], [0.339, 0.002, 0.838], [0.661, 0.998, 0.162], [0.444, 0.706, 0.866], [0.556, 0.294, 0.134], [0.461, 0.694, 0.346], [0.539, 0.306, 0.654], [0.471, 0.413, 0.866], [0.529, 0.587, 0.134], [0.079, 0.72, 0.482], [0.921, 0.28, 0.518], [0.142, 0.265, 0.817], [0.858, 0.735, 0.183], [0.207, 0.472, 0.056], [0.793, 0.528, 0.944], [0.322, 0.836, 0.104], [0.678, 0.164, 0.896], [0.382, 0.006, 0.366], [0.618, 0.994, 0.634], [0.482, 0.364, 0.379], [0.518, 0.636, 0.621]]}, "structure_after_relaxing": {"cell_angstrom": [[6.8753, 0.0429, -0.0601], [0.0938, 9.2257, -0.0727], [1.2162, 2.8714, 9.4954]], "symbols": ["Cu", "Cu", "Cu", "Cu", "Cu", "Cu", "Cu", "Cu", "Cu", "Cu", "Pd", "Pd", "Cu", "Cu", "Cu", "Cu", "Pd", "Pd", "Pd", "Pd", "Cu", "Cu", "Cu", "Cu", "Cu", "Cu", "Pd", "Pd", "In", "In", "In", "In", "In", "In", "In", "In", "In", "In", "In", "In"], "fractional_positions": [[0.0, 0.0, 0.0], [0.0, 0.0, 0.5], [0.02724, 0.98002, 0.25153], [0.97276, 0.01998, 0.74847], [0.06171, 0.76994, 0.91341], [0.93829, 0.23006, 0.08659], [0.13321, 0.23169, 0.29288], [0.86679, 0.76831, 0.70712], [0.15616, 0.58283, 0.77273], [0.84384, 0.41717, 0.22727], [0.13879, 0.54409, 0.30708], [0.86121, 0.45591, 0.69292], [0.24272, 0.45447, 0.56984], [0.75728, 0.54553, 0.43016], [0.24179, 0.85663, 0.66445], [0.75821, 0.14337, 0.33555], [0.2792, 0.15215, 0.57709], [0.7208, 0.84785, 0.42291], [0.31438, 0.1346, 0.06953], [0.68562, 0.8654, 0.93047], [0.32481, -0.01153, 0.84428], [0.67519, 1.01153, 0.15572], [0.41793, 0.70933, 0.86953], [0.58207, 0.29067, 0.13047], [0.4477, 0.68364, 0.35873], [0.5523, 0.31636, 0.64127], [0.47223, 0.41662, 0.87058], [0.52777, 0.58338, 0.12942], [0.07302, 0.71551, 0.48692], [0.92698, 0.28449, 0.51308], [0.15859, 0.26281, 0.81767], [0.84141, 0.73719, 0.18233], [0.19905, 0.46469, 0.06244], [0.80095, 0.53531, 0.93756], [0.31161, 0.82862, 0.11154], [0.68839, 0.17138, 0.88846], [0.38125, 0.003, 0.3611], [0.61875, 0.997, 0.6389], [0.47498, 0.3654, 0.37211], [0.52502, 0.6346, 0.62789]]}, "additives_sites": "One ordered arrangement, the lowest that the learned potential PET-MAD found on relaxing candidates. It also gave the starting volume.", "unused_percentage": "Where the design's additive is \"none\", nothing is added, and the percentage beside it has no effect.", "run_times": ["search of arrangements with the learned potential PET-MAD (40 atoms): 378 s on 16 vCPUs (AMD EPYC).", "r²SCAN relaxation of the cell (40 atoms): 828 s on 16 vCPUs (AMD EPYC).", "r²SCAN relaxation of the cell (40 atoms): 838 s on 60 vCPUs (AMD EPYC).", "r²SCAN bands in the DFT code (40 atoms): 158 s on 60 vCPUs (Intel Xeon)."]}